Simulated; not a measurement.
{"formula": "LaCrGe3", "space_group": "P6_3/mmc", "property": "magnetocrystalline anisotropy and orbital moments", "method": {"name": "r²SCAN with spin–orbit coupling, in the projected form, by second variation, summed by tetrahedra", "program": "dft", "known_error": "On 20 ferromagnetic metals in our tests, given their measured structures and orders, it had the measured easy direction for 16 and the anisotropy constant within a factor of two for 10, but another order can reverse its sign. r²SCAN has no unique form for spins that can tilt. On 60 random magnets with small cells, in the DFT code but with smearing, older PAW data and coarser k-meshes, the spin–orbit part in its multicollinear form, which we trust less, differed from the projected form's by a median of 21%, and had the other sign for 6. In the projected form, second variation came within 10% of self-consistent runs for 56 of the 58 of those that had both."}, "notes": ["In the calculated order, spins are opposed in half of the Cr–Cr pairs at 2.98 Å. The real crystal's pattern can be another.", "The anisotropy is for 0 K, and includes the dipolar energy. We haven't tested the orbital moments against measurements.", "The remaining notes are on the crystal's structure and ground state.", "r²SCAN puts the magnetic metals Cr, Fe and Co too low in energy beside many of their compounds, so one that has been made can seem unstable, most of all where that element is among its competing phases.", "r²SCAN can give a metal moments that are too large, or that the real one lacks, and can choose the wrong order."], "caution": "The crystal's structure or ground state is in some doubt; see the notes after the results.", "structure": {"cell": {"a": 6.199, "c": 5.958}, "sites": [["La", "2c", "1/3", "2/3", 0.25], ["Cr", "2a", 0, 0, 0], ["Ge", "6h", 0.8044, 0.6088, 0.25]], "relaxed_in": "r²SCAN", "starting_structure": "a measured one from the Crystallography Open Database"}, "values": {"anisotropy_constant_MJ_per_m3": 0.22, "anisotropy_energy_meV_per_magnetic_atom": 0.13, "easy_axis": "c", "direction_is_clear_of_the_k_point_error": true, "orbital_moments_μB": {"spins along c": {"La": -0.012, "Cr": -0.005}, "spins along a": {"La": -0.003, "Cr": -0.009}}}, "measured": ["The measured direction of the moments is along c, at 5 K, by neutron diffraction, on a powder (Bosch-Santos et al., arXiv:2109.07366, 2021).", "A measured direction is that of the real order, which may not be the calculated one, and can change with temperature."], "ground_state": {"method": "r²SCAN", "program": "dft", "energy_above_hull_meV_per_atom": 4, "magnetic_order": "antiferromagnetic"}, "notes_on_the_results": {"notes": ["Spin–orbit coupling is added to the collinear state by second variation. In r²SCAN the spin moments within atomic spheres are La ±0.06 and 0.00; Cr ±2.80; Ge ±0.07 and 0.00 μB.", "The easy axis is c. Spins at right angles to it, along a, cost 0.134 meV per magnetic atom more, so K = 0.216 MJ/m³, to within about 0.014 from the k-points and how they are summed.", "In meV per magnetic atom, the energy along a less that along c is made of +0.160 from spin–orbit coupling in second variation with smearing, −0.013 from removing the smearing and −0.012 from the dipolar fields between the atoms (without a sample's shape). Half the change in each element's spin–orbit energy is La −0.008, Cr +0.065, Ge +0.104. That splits what two elements cause together equally between them, and would add up to the first part if second order were exact.", "Orbital moments are means over a site's atoms, projected on orthogonalised (Löwdin) atomic orbitals, in second variation, and positive where parallel to the atom's spin.", "The dipolar part is summed over the spin density of the run without spin–orbit coupling. It leaves out each atom's field on itself, taking an atom to be all the points that lie nearest to it. With touching spheres as the atoms, it would be −0.013 meV per magnetic atom, in place of −0.012.", "In its projected form, r²SCAN sees the spin density only along the direction that is being tested, so a tilt of the spins away from that direction has no exchange field.", "The finest k-mesh has 1,152 points. The directions' energies are summed on it by tetrahedra, which have no smearing but converge more slowly with the k-mesh. The density, the spin and orbital moments and the elements' shares have a Gaussian smearing of 0.1 eV. The PAW data and the cutoff, of 528 eV, are the defaults of the DFT code.", "The remaining notes are on the crystal's structure and ground state.", "In its magnetic order, a distortion shifts atoms by up to 0.01 Å, which is averaged out in the structure that is given."]}, "run_times": {"this_property": ["r²SCAN single point (20 atoms, 144 k-points, spin-polarised): 5.8 min on 8 vCPUs (Intel Xeon).", "NumPy and SciPy, dipolar sum over the spin density: 16 s on 8 vCPUs (Intel Xeon).", "r²SCAN single point with force-theorem magnetic anisotropy, continued from the converged state (20 atoms, 144 k-points, 1,152-point k-mesh for the non-self-consistent bands, spin-polarised): 24 min on 8 vCPUs (Intel Xeon).", "Together these used 4.0 vCPU-hours."]}}